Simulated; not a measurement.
{"formula": "Ta2N3", "space_group": "Pnma", "property": "barrier to an atom's migration", "of": {"atom": "N", "mechanism": "vacancy", "path": "the easiest"}, "method": {"name": "r²SCAN in a supercell, on paths from nudged elastic bands in the learned potential PET-MAD", "program": "The DFT code, with UPET 0.3.1 and ASE 3.30 for the paths"}, "notes": ["The barrier is the least energy, above the lowest form of one isolated vacancy, at which the hops that were found join into an endless path. The energy to make the vacancy, its binding to other defects, and zero-point motion are left out.", "The supercell has 80 atoms and repeats every 10.1 Å, with the crystal's lattice held. The vacancy is neutral, since the crystal is a metal.", "The potential's own figures come from structures that the learned potential PET-MAD relaxed and DFT didn't. The potential was trained on r²SCAN.", "The limiting hop is that of DFT's path, and needn't be the one that sets the potential's own barrier.", "An element's sites are numbered in the order in which the structure lists them.", "The search follows a limited number of forms and hops, and can miss a lower path.", "Fixed settings of the search for hops, unless a run says otherwise: BFGS relaxes the defect's forms to 0.015 eV/Å or for 150 steps, whichever comes first. Each hop is first relaxed halfway along, in up to 5 of the roomiest ways past the atoms in between. Only hops that may bear on a barrier, and a few more, get a band, by one of those ways. Another way gets one only if its middle lies below that band's top, so a lower way can be missed. A band starts with 5 to 9 images between its ends, and has springs of 1 eV/Å² and the improved tangent. FIRE moves it to 0.3 eV/Å or for 25 steps, and then, with its top image climbing and looser limits for the others, to 0.04 eV/Å or for 80 steps. A band that passes a resting place is split there. A top image that hasn't settled is then moved on its own, by BFGS. A hop is given up if its ends relax to other places, if over 0.12 eV/Å is left on its top image, or if an atom jumps over 2.2 Å between images. In a larger cell BFGS relaxes each form and saddle to 0.01 eV/Å or for 110 steps, with a saddle kept from moving along its band. Any band still running 120 minutes into the search is stopped, and so is any relaxation at 180 minutes.", "Fixed settings of DFT's correction of a hop: it takes up to 10 quasi-Newton steps, which start from the potential's force constants and move no atom over 0.2 Å. They end once the next is predicted to change the energy by under 0.02 eV, or 0.06 after the last that is allowed, and that change is added. A saddle whose first forces reach 0.15 eV/Å (rms) is also tested by a step off it, if any step is left.", "The values leave out spin–orbit coupling."], "caution": "Some of these results are doubtful; see the notes after them.", "values": {"barrier_eV": 1.74, "path_crosses_the_crystal": "along b", "hops_calculated_in_DFT": [{"between": "N1 and N1", "length_Å": 2.6, "saddle_above_the_lowest_form_eV": 1.74}, {"between": "N2 and N2", "length_Å": 2.98, "direction": "along b", "saddle_above_the_lowest_form_eV": 2.14}, {"between": "N2 and N3", "length_Å": 2.81, "saddle_above_the_lowest_form_eV": 2.87}], "energy_above_the_lowest_form_eV": {"N2": 0.0, "N1": 0.25}, "neighbours_of_the_moving_atom": {"at_the_limiting_saddle": "2 Ta at 1.92 to 1.96 Å, 1 more Ta at 2.28 Å and 2 N at 2.33 to 2.61 Å", "nearest_other_atom_there": "Ta at 2.46 Å", "nearest_Ta_there_had_they_not_moved": "1.74 Å", "nearest_Ta_when_it_is_on_its_lattice_site": "5 at 2.09 to 2.20 Å"}, "by_the_learned_potential_alone": {"barrier_without_size_correction_eV": 2.28, "energies_along_the_limiting_hop_without_size_correction_eV": [0.02, 0.94, 2.01, 2.32, 2.08, 1.02, 0.05], "limiting_hop_bows_by_Å": 0.3}}, "structure": {"cell": {"a": 8.19, "b": 2.981, "c": 8.148}, "sites": [["Ta", "4c", 0.021, 0.25, 0.1869], ["Ta", "4c", 0.1938, 0.25, 0.5051], ["N", "4c", 0.121, 0.25, 0.9515], ["N", "4c", 0.2802, 0.25, 0.1998], ["N", "4c", 0.4535, 0.25, 0.8747]], "relaxed_in": "r²SCAN", "starting_structure": "a calculated one from the Materials Cloud three-dimensional crystals database, as copied in the data set Massive Atomic Diversity"}, "ground_state": {"method": "r²SCAN", "program": "dft", "energy_above_hull_meV_per_atom": 55, "magnetic_order": "none"}, "notes_on_the_results": {"notes": ["As the potential relaxes it in this supercell, without DFT, the vacancy is lowest at N2. It is 0.02 eV higher at N1 and 0.54 eV higher at N3.", "The barrier isn't corrected for the strain between the defect and its periodic copies, which is often worth 0.1 eV. The potential's correction, from a cell of 320 atoms (16.3 Å), wasn't applied, since the potential misses r²SCAN's energy for a form or saddle here by over 0.2 eV.", "On the potential's vacancy and saddle, r²SCAN found forces of 0.29 eV/Å (rms). Relaxing them in r²SCAN moved atoms by up to 0.15 Å. That took 4 steps for the vacancy and 4 steps for the saddle.", "Of 15 candidate hops, the potential has a finished band for 7. With no correction for the cell's size, it has the limiting hop's top at 2.32 eV. The lowest hops that this calculation left to the potential are one from N2 to N1, of 2.41 Å in the ac plane, with its top at 0.91 eV; one from N2 to N1, of 2.66 Å, at 2.74 eV; one from N1 to N1, of 2.98 Å along b, at 3.12 eV. Those with no finished band include one from N3 to N3, of 2.64 Å, whose roughly relaxed middle lies at 3.71 eV.", "Joining hops into one network in all three directions takes 2.66 eV, by a calculation that rests partly on structures which only the potential relaxed.", "In the supercell the potential has 2.32 eV for the saddle that limits its own easiest path, and on the same structures, with no atom moved, a second potential, PET-OMat, has 2.29 eV."]}, "run_times": {"this_property": ["The learned potential PET-MAD, relaxations and nudged elastic bands for a vacancy's hops, then single points of the smaller cell in PET-OMat (79 atoms, at least 7 paths, minima and saddles relaxed again with 319 atoms): 5.1 min on 16 vCPUs (AMD EPYC).", "The learned potential PET-MAD, finite-difference Hessian to precondition DFT's steps, 5 runs (79 atoms): 63 to 78 s each on 4 vCPUs, summing to 6.0 min.", "r²SCAN single point, 22 runs (79 atoms, 4×4×4 k-mesh): 71 s to 3.4 min each on 16 vCPUs (AMD EPYC), summing to 43 min.", "Together these used 13 vCPU-hours."]}}